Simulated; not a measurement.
{"formula": "La3Pt7Si4", "space_group": "C2/m", "property": "optical response and colour of a metal", "method": {"name": "r²SCAN", "program": "dft", "known_error": "In our tests on 21 metals, its reflectance near 633 nm missed the measured one by 4 percentage points in the median, but by 19 to 28 in copper, TiN and AuAl₂, and in an earlier test by 38 in VN."}, "notes": ["The spectrum is that of independent particles, without local fields or spin–orbit coupling. The free electrons' damping isn't calculated, but taken as 0.1 eV. The transitions between bands are smeared by 0.1 eV, and their lifetimes, which would smooth peaks and dips, are left out.", "A reflectance is a flat surface's at normal incidence, and the colour is that of its mirror reflection in daylight. They and ε are means over polarisations. The film is free-standing and has that mean ε, and the sunlight is AM1.5G. The sphere is far smaller than the wavelength, and a value for a range is a mean over photon energy. The dip is the lowest clear local minimum from 390 to 750 nm, and its place is only rough.", "r²SCAN misplaces the f levels of La, so the transitions from or to them are unreliable.", "The lowest plasmon is taken as the first energy at which ε₁ rises through zero with an ε₂ under 2, or under 5 if that zero is sharp. The strongest peak of energy loss can lie far higher. Over 8 eV ε₁ often grazes zero, so the plasmon can be many eV wide, and another zero could have counted. Its energy hasn't been tested against measurement."], "structure": {"cell": {"a": 15.967, "b": 4.138, "c": 9.776, "beta": 126.71}, "sites": [["La", "2a", 0, 0, 0], ["La", "4i", 0.3311, 0, 0.3335], ["Pt", "2c", 0, 0, 0.5], ["Pt", "4i", 0.1707, 0, 0.4138], ["Pt", "4i", 0.3025, 0, 0.9528], ["Pt", "4i", 0.4926, 0, 0.7455], ["Si", "4i", 0.109, 0, 0.8256], ["Si", "4i", 0.3301, 0, 0.7187]], "relaxed_in": "r²SCAN", "starting_structure": "a calculated one from the Alexandria database"}, "values": {"unscreened_plasma_energy_of_free_electrons_eV": 2.76, "least_unscreened_plasma_energy_over_polarisations_eV": 2.27, "polarisation_of_plasmon_and_onset": "in the direction in which the crystal conducts best", "lowest_plasmon_eV": 15.14, "interband_onset_eV": null, "reflectance_percent": {"450 nm": 50, "550 nm": 49, "633 nm": 46, "650 nm": 45}, "permittivity_at_633_nm": {"ε1": 7.5, "ε2": 17}, "dip_in_reflectance": {"wavelength_nm": 660, "reflectance_percent": 45}, "interband_ε2": {"0.5 eV": 57, "0.75 eV": 41, "1 eV": 36, "1.25 eV": 26, "1.5 eV": 19, "2 eV": 17, "3 eV": 14, "5 eV": 8.5}, "colour_CIELAB": {"L*": 75, "a*": -2, "b*": -1, "C*": 2}, "sunlight_absorbed_by_an_opaque_piece_percent": 47, "daylight_through_a_10_nm_film_percent": 24, "width_of_hyperbolic_range_eV": 0.0, "absorption_of_a_small_sphere_in_water_um2_per_um3": {"400 to 700 nm": 13, "700 to 1350 nm": 5.9}, "mean_interband_ε2_from_800_to_2500_nm": 34}, "ground_state": {"method": "r²SCAN", "program": "dft", "energy_above_hull_meV_per_atom": 126, "magnetic_order": "none"}, "notes_on_the_results": {"notes": ["The free electrons' plasma energy is 2.76 eV (3.3 along b, 2.6 at 5° from c and 2.3 nearly perpendicular to the bc plane). The plasmon is given for light polarised in the direction in which the crystal conducts best. That polarisation's ε₁ first rises through zero at 0.92 eV, but with an ε₂ of 32 that is too damped to count as a plasmon. The lowest zero that is sharp, or has little loss, is the plasmon at 15.14 eV.", "For light polarised in the direction in which the crystal conducts best, the ε₂ of the transitions between bands is already over 1 at 0.3 eV, the lowest energy that is looked at, so no onset is given. A clear window, in which it stays under 1 just above the plasmon, is looked for only where the plasmon lies under 5 eV.", "At 633 nm, depending on the polarisation, the reflectance runs from 43 to 48%, a contrast of 5 points.", "The absorption of a small sphere of it in water has no strong, clear peak between 0.5 and 5 eV, but rises to 49 μm² per μm³ by 5 eV. The sphere's plasmon needs ε₁ near −3.5 and a small ε₂.", "From 2.72 eV to 4.17 eV, ε₁ is negative for one polarisation and positive for another, and that is the widest of several such stretches. But to count as hyperbolic it has to be larger in size than ε₂ in both, and no such range is 0.05 eV wide. Within that stretch it comes nearest at 3.44 eV, where ε is −1.3 + 11i at 24° from c and 1.4 + 13i at 61° from a."]}, "run_times": {"this_property": ["r²SCAN single point with independent-particle optics (14 atoms, 288 k-points, 236 bands, k·p interpolation between the k-points): 1.9 min on 16 vCPUs (Intel Xeon)."]}}